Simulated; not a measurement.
{"formula": "Na3PmTb2Se6", "space_group": "C2/m", "property": "band gap", "method": {"name": "HSE06, without phonons or spin–orbit coupling", "program": "our DFT code", "known_error": "In our tests on six semiconductors with 4f electrons in the core, HSE06's gap was narrower than the measured one, mostly an edge of absorption, by 0.35 eV on average and by up to 0.6."}, "notes": ["HSE06's band edges were sought on its k-mesh, at points where the ground state's bands lie at or near their edges, and where its own levels pointed to a narrower gap. So a place that symmetry doesn't fix is usually taken from those bands, and is only rough.", "Real 4f levels can lie within the gap, and absorb light below it.", "Coordinates of k are in the reciprocal axes of the conventional cell.", "The remaining notes are on the crystal's structure and ground state.", "Pm and Tb are calculated as trivalent, with their 4f electrons held in the core, so those moments and levels are left out. Their PAW files are pslibrary's, regenerated with an added f projector that was set by agreement with VASP."], "structure": {"cell": {"a": 7.194, "b": 12.462, "c": 7.276, "beta": 109.25}, "sites": [["Na", "2a", 0, 0, 0], ["Na", "4g", 0, 0.3344, 0], ["Pm", "2d", 0, 0.5, 0.5], ["Tb", "4h", 0, 0.1668, 0.5], ["Se", "4i", 0.2397, 0, 0.7357], ["Se", "8j", 0.2479, 0.3306, 0.7354]], "relaxed_in": "r²SCAN+rVV10", "starting_structure": "a calculated one from the Alexandria database"}, "values": {"band_gap_eV": 2.57, "gap_type": "indirect", "valence_top_at": "Γ", "conduction_bottom_at": "zone-boundary point k = (0.5, 0.5, −0.5)", "least_direct_gap_eV": 3.04, "least_direct_gap_at": "near k = (0, 0.85, 0)"}, "ground_state": {"method": "r²SCAN+rVV10", "program": "our DFT code", "energy_above_hull_meV_per_atom": 1, "band_gap_eV": 2.12, "magnetic_order_without_4f_moments": "none"}, "run_times": {"this_property": ["Our DFT code, HSE06 single point with band energies (12 atoms, 36 k-points, bands at 4 k-points): 3.7 min on 16 vCPUs (Intel Xeon)."]}}